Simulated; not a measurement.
{"formula": "Na5PbO4", "space_group": "Pmmn", "property": "magnetic ground state among collinear orders", "method": {"name": "r²SCAN", "program": "dft", "known_error": "On insulators without a U in our tests, it told rightly whether a magnet has a net moment or is an antiferromagnet in 124 of 135, missed measured ordered moments by 0.4 μB on average, and gave an order to 9 of 22 that really have none. Its competing phases and elements may have used any of our builds. Put on one zero, their energies agreed within 0.13 meV per atom in nine of ten, but about one magnetic run in fifty ended in another state."}, "notes": ["The moments are spins alone, and a site's is that within a sphere whose radius is about 0.4 of its atom's shortest bond.", "A label such as O1 counts that element's sites, in the structure's order.", "The values with spin–orbit coupling rest on a further run, with no atom moved and the spins started along c. All the others leave it out."], "caution": "Some of these results are doubtful; see the notes after them.", "structure": {"origin_choice": 2, "cell": {"a": 7.329, "b": 7.975, "c": 5.507}, "sites": [["Na", "2a", 0.25, 0.25, 0.2092], ["Na", "8g", 0.0088, 0.5576, 0.2546], ["Pb", "2b", 0.25, 0.75, 0.8023], ["O", "4e", 0.25, 0.4967, 0.9861], ["O", "4f", 0.5143, 0.25, 0.4339]], "relaxed_in": "r²SCAN", "starting_structure": "a calculated one from the Alexandria database"}, "values": {"magnetic_order": "antiferromagnetic", "kind_of_order_is_decided_in_this_method": true, "net_moment_μB_per_formula_unit": 0.0, "site_moments_μB": {"Pb": [0.06, -0.06], "O1": [0.21, -0.21], "O2": [0.1, -0.1]}, "with_spin_orbit": {"sizes_of_spin_moments_μB": {"O": {"from": 0.1, "to": 0.21}}}, "without_it_on_the_same_k_points": {"sizes_of_spin_moments_μB": {"O": {"from": 0.1, "to": 0.21}}}, "list_of_orders": [{"order": "the ground state's order (spins opposed in all of the O1–O1 pairs at 3.67 Å, none at 3.93 Å and all at 5.51 Å)", "energy_meV_per_magnetic_atom": -7.8}, {"order": "spins opposed in all of the O1–O1 pairs at 3.67 Å, none at 3.93 Å and none at 5.51 Å", "energy_meV_per_magnetic_atom": -7.6}, {"order": "spins opposed in half of the O1–O1 pairs at 3.67 Å, all at 3.93 Å and all at 5.51 Å", "energy_meV_per_magnetic_atom": -6.9}, {"order": "spins opposed in half of the O1–O1 pairs at 3.67 Å, none at 3.93 Å and all at 5.51 Å", "energy_meV_per_magnetic_atom": -5.8}, {"order": "parallel spins", "energy_meV_per_magnetic_atom": 0}]}, "ground_state": {"method": "r²SCAN", "program": "dft", "energy_above_hull_meV_per_atom": 71}, "notes_on_the_results": {"notes": ["By their coarse meshes of k-points, the list's energies can be several meV off.", "Spins are parallel out to 3.52 Å, and opposed in all of the O1–O1 pairs at 3.67 Å and in all of the O1–O2 pairs at 3.70 Å.", "This is the lowest state found from 18 collinear starts. The list's distances and energies, per O, are from rougher runs with fewer k-points, on the structure relaxed from parallel spins. With the full k-points, and relaxed only where that promised a gain, this state lies 8.1 meV per O below parallel spins. Relaxing this order promised next to no gain, so its structure is the one to which the parallel start relaxed. The list leaves out further states, from −4.7 up. In the list, the state at 0 is a metal.", "The ground state's band edges weren't searched for again with spin–orbit coupling, so its gap with that may be too wide.", "In r²SCAN, a gap as narrow as this crystal's is often half the real one, or less.", "By the formula's charges, its Pb has a partly filled s shell, so in the real crystal those ions may split into two valences, and have no moments. In our tests the lowest forms of BaBiO₃, SrBiO₃ and BiO₂ had two Bi sites and no moments."]}}